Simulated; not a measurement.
{"material": "amorphous HfSrO₃ on InGaP₂", "family": "amorphous insulators on silicon, germanium and other cubic channels", "design": {"channel": "InGaP2", "host": "Hf", "guest": "Sr", "share": 0.5, "nitrogen": 0}, "what": "one cell of amorphous HfSrO₃", "formula": "Hf20Sr20O60", "method": "Quenched from the melt with the learned potential PET-MAD, which also gave the vibrations, and relaxed with its cell in r²SCAN (our DFT code). The gap with vibrations is from one snapshot, so its difference from the gap at rest is noisy. A gap is at Γ. It passes over one filled level for every 20 anions, and up to as many empty ones that are spread over fewer than ten atoms. The optical permittivity is from r²SCAN in VASP.", "check_against_measurements": {"summary": "This method failed its check, against internal photoemission from one group on 12 channels and photoemission from seven groups on silicon. Between channels, a change in the insulator's conduction edge over the channel's valence edge was 0.68 eV off (root mean square), where 0.5 was allowed and predicting no change gives 0.70. A change of insulator was 0.69 eV off for electrons, against 0.64, and 0.87 for holes, against 0.92. Without silica, both were about twice as far off as predicting no change. Against internal photoemission, the conduction edges of insulators other than silica lay 0.5 eV too low on silicon, on average, and 0.5 eV too high on germanium. Barriers for holes were 0.7 eV too high on average, and Al₂O₃'s and HfO₂'s on silicon 0.9 to 2.3 eV too high. Nine of the alloy channels weren't compared, SiGe among them. The channel's gap, which the barrier for electrons subtracts, is unchecked, as are the density, the permittivity and the bonds.", "properties": {}}, "caveats": ["By our own rule, a cell is partly crystallised if its cations' strongest Bragg peak is over half a perfect crystal's. Glassy ones have 0.15 to 0.4 of it, and some lie between.", "The hybrid's gaps of these glasses can miss those of real films by about 2 eV either way. Silica's is 9.9 eV against a measured 8.9 (Afanas'ev and Stesmans, 2000)."], "quench_ps": 13.8, "partly_crystallised": false, "density_g_cm3": 6.511, "optical_permittivity_zz": 3.487, "gap_ev": {"r2scan": 3.555, "hse06": 4.55, "dielectric_dependent_pbe0": 5.601, "dielectric_dependent_pbe0_with_vibrations": 5.59}, "cations": {"Hf": {"anions_around": 5.4, "median_bond_angstrom": 2.062}, "Sr": {"anions_around": 6.35, "median_bond_angstrom": 2.56}}, "largest_force_left_ev_angstrom": 0.054, "structure_from_learned_potential": {"lattice_angstrom": [[11.913, 0.0, 0.0], [0.0, 11.913, 0.0], [0.0, 0.0, 11.913]], "sites_fractional": [["Hf", 0.6604, 0.5007, 0.0933], ["Hf", 0.6625, 0.2394, 0.2918], ["Hf", 0.9272, 0.1129, 0.3217], ["Sr", 0.7089, 0.4398, 0.5299], ["Sr", 0.242, 0.1627, 0.6123], ["O", 0.1229, 0.5225, 0.8309], ["O", 0.9822, 0.6215, 0.5682], ["Hf", 0.7769, 0.1867, 0.7543], ["O", 0.9797, 0.8475, 0.0795], ["O", 0.2091, 0.1929, 0.8078], ["O", 0.3182, 0.3302, 0.4561], ["O", 0.7807, 0.5442, 0.9936], ["O", 0.0139, 0.2941, 0.8246], ["Hf", 0.4569, 0.1962, 0.4441], ["O", 0.1485, 0.1511, 0.425], ["O", 0.4738, 0.7539, 0.3468], ["O", 0.6205, 0.7469, 0.9975], ["O", 0.5319, 0.4954, 0.9963], ["Sr", 0.4962, 0.3646, 0.8335], ["O", 0.3137, 0.5879, 0.4923], ["Sr", 0.892, 0.4543, 0.8461], ["O", 0.3693, 0.0803, 0.3661], ["Hf", 0.3064, 0.5863, 0.8342], ["O", 0.1847, 0.9241, 0.2796], ["Sr", 0.7839, 0.77, 0.1441], ["O", 0.2709, 0.1372, 0.1347], ["Sr", 0.2743, 0.7795, 0.3954], ["Hf", 0.9817, 0.62, 0.396], ["O", 0.8015, 0.152, 0.2241], ["O", 0.5172, 0.3314, 0.3612], ["O", 0.4625, 0.2328, 0.9621], ["O", 0.6474, 0.6163, 0.2146], ["O", 0.5478, 0.1648, 0.1904], ["Sr", 0.533, 0.9716, 0.2665], ["O", 0.8607, 0.8386, 0.6077], ["Sr", 0.4044, 0.3073, 0.1418], ["Sr", 0.4691, 0.7012, 0.5938], ["Sr", 0.8849, 0.4077, 0.2466], ["O", 0.6922, 0.3504, 0.1532], ["O", 0.2479, 0.7268, 0.7597], ["Hf", 0.5791, 0.9039, 0.9917], ["O", 0.226, 0.348, 0.0065], ["O", 0.8849, 0.094, 0.4839], ["O", 0.6915, 0.8385, 0.3222], ["O", 0.0802, 0.4876, 0.3644], ["Hf", 0.0501, 0.8173, 0.2317], ["Hf", 0.6282, 0.6938, 0.3707], ["Sr", 0.4337, 0.6844, 0.1312], ["O", 0.3699, 0.513, 0.2452], ["O", 0.5208, 0.9045, 0.6103], ["Hf", 0.9659, 0.2302, 0.554], ["O", 0.0132, 0.3695, 0.1032], ["O", 0.0763, 0.1255, 0.9898], ["Hf", 0.5103, 0.0337, 0.7016], ["O", 0.4603, 0.6013, 0.7714], ["O", 0.0377, 0.1133, 0.6506], ["O", 0.0711, 0.7584, 0.4], ["O", 0.6636, 0.728, 0.5386], ["O", 0.7773, 0.5717, 0.7097], ["Sr", 0.3366, 0.0857, 0.9501], ["Sr", 0.1552, 0.5307, 0.6123], ["Sr", 0.1293, 0.7658, 0.9702], ["O", 0.2943, 0.6245, 0.9897], ["O", 0.4502, 0.1704, 0.61], ["O", 0.2106, 0.9007, 0.565], ["O", 0.4488, 0.9014, 0.0874], ["Hf", 0.1486, 0.3272, 0.3978], ["Sr", 0.1792, 0.5177, 0.1527], ["Hf", 0.406, 0.4793, 0.4008], ["Sr", 0.641, 0.6238, 0.8503], ["O", 0.84, 0.2949, 0.6413], ["O", 0.9798, 0.2762, 0.3839], ["O", 0.1749, 0.7246, 0.1679], ["O", 0.1023, 0.3348, 0.5699], ["O", 0.6723, 0.089, 0.6767], ["O", 0.761, 0.3354, 0.3838], ["O", 0.114, 0.9477, 0.8216], ["O", 0.6985, 0.2949, 0.8443], ["O", 0.3065, 0.423, 0.7714], ["Hf", 0.0491, 0.12, 0.8248], ["Hf", 0.2187, 0.0818, 0.2828], ["Hf", 0.821, 0.6821, 0.5919], ["Sr", 0.9051, 0.0318, 0.0599], ["O", 0.7034, 0.9693, 0.0722], ["O", 0.0559, 0.1288, 0.2135], ["O", 0.8107, 0.6031, 0.4301], ["O", 0.5479, 0.5483, 0.4566], ["O", 0.2046, 0.3152, 0.2422], ["O", 0.9461, 0.9477, 0.3035], ["Hf", 0.1204, 0.2456, 0.1018], ["Hf", 0.2325, 0.8894, 0.7225], ["O", 0.6045, 0.123, 0.4124], ["Hf", 0.172, 0.3558, 0.8514], ["Sr", 0.7108, 0.9457, 0.5149], ["Sr", 0.6442, 0.179, 0.0183], ["Sr", 0.014, 0.9272, 0.5167], ["O", 0.5482, 0.0092, 0.8666], ["O", 0.8766, 0.0992, 0.8555], ["O", 0.9436, 0.6714, 0.2393], ["O", 0.3467, 0.0015, 0.7538]]}, "structure_after_r2scan": {"lattice_angstrom": [[11.848, 0.115, -0.807], [0.115, 11.218, 0.094], [-0.807, 0.094, 12.113]], "sites_fractional": [["Hf", 0.6139, 0.5448, 0.0888], ["Hf", 0.6447, 0.2524, 0.3084], ["Hf", 0.9199, 0.1037, 0.2978], ["Sr", 0.721, 0.4507, 0.5431], ["Sr", 0.234, 0.1512, 0.6233], ["O", 0.0747, 0.5331, 0.8769], ["O", 0.0247, 0.6655, 0.5739], ["Hf", 0.7764, 0.168, 0.7518], ["O", 0.9604, 0.8267, 0.0533], ["O", 0.2113, 0.2047, 0.8108], ["O", 0.3193, 0.3347, 0.472], ["O", 0.7445, 0.5236, 0.0105], ["O", 0.0112, 0.2913, 0.8361], ["Hf", 0.4537, 0.1907, 0.4638], ["O", 0.1528, 0.1327, 0.4254], ["O", 0.4655, 0.7654, 0.3252], ["O", 0.6023, 0.7261, 0.0149], ["O", 0.4487, 0.5364, 0.0169], ["Sr", 0.4847, 0.3215, 0.7937], ["O", 0.3338, 0.6067, 0.4907], ["Sr", 0.8849, 0.4353, 0.8961], ["O", 0.3685, 0.0693, 0.3782], ["Hf", 0.384, 0.5948, 0.8563], ["O", 0.1995, 0.9151, 0.2563], ["Sr", 0.7757, 0.7969, 0.1648], ["O", 0.272, 0.1493, 0.1479], ["Sr", 0.3053, 0.8299, 0.438], ["Hf", 0.9991, 0.637, 0.4032], ["O", 0.783, 0.1799, 0.2193], ["O", 0.5033, 0.3315, 0.3718], ["O", 0.4595, 0.2403, 0.9592], ["O", 0.6643, 0.6272, 0.2298], ["O", 0.5439, 0.1669, 0.1953], ["Sr", 0.5082, 0.9756, 0.2596], ["O", 0.8784, 0.8521, 0.6314], ["Sr", 0.4025, 0.3334, 0.132], ["Sr", 0.5032, 0.6823, 0.6143], ["Sr", 0.8522, 0.4171, 0.2327], ["O", 0.6345, 0.3875, 0.1775], ["O", 0.3243, 0.6977, 0.7129], ["Hf", 0.5491, 0.8856, 0.9577], ["O", 0.2076, 0.3594, 0.0211], ["O", 0.8927, 0.073, 0.4553], ["O", 0.6842, 0.8585, 0.3271], ["O", 0.1024, 0.5003, 0.3862], ["Hf", 0.0562, 0.8109, 0.2078], ["Hf", 0.6213, 0.7035, 0.3694], ["Sr", 0.3658, 0.7197, 0.1324], ["O", 0.3436, 0.5193, 0.2435], ["O", 0.4904, 0.8963, 0.5614], ["Hf", 0.9367, 0.2336, 0.5291], ["O", 0.9767, 0.3616, 0.0877], ["O", 0.0892, 0.1062, 0.9856], ["Hf", 0.517, 0.9843, 0.6924], ["O", 0.524, 0.5562, 0.7902], ["O", 0.026, 0.1167, 0.6451], ["O", 0.0853, 0.7847, 0.3883], ["O", 0.6871, 0.7288, 0.5359], ["O", 0.8129, 0.579, 0.7189], ["Sr", 0.3217, 0.0877, 0.9735], ["Sr", 0.1992, 0.5428, 0.6081], ["Sr", 0.089, 0.7457, 0.9321], ["O", 0.3089, 0.7434, 0.9168], ["O", 0.4505, 0.158, 0.6294], ["O", 0.2488, 0.9278, 0.6177], ["O", 0.4448, 0.9189, 0.0663], ["Hf", 0.1406, 0.3203, 0.4066], ["Sr", 0.1342, 0.5134, 0.1726], ["Hf", 0.3993, 0.4869, 0.3977], ["Sr", 0.698, 0.6669, 0.8506], ["O", 0.8231, 0.2735, 0.6351], ["O", 0.9746, 0.2719, 0.3628], ["O", 0.1632, 0.7139, 0.1268], ["O", 0.0836, 0.3314, 0.5619], ["O", 0.6687, 0.052, 0.6851], ["O", 0.7773, 0.3218, 0.4129], ["O", 0.1426, 0.9357, 0.8183], ["O", 0.7007, 0.2679, 0.8478], ["O", 0.294, 0.4563, 0.7935], ["Hf", 0.0606, 0.1132, 0.8164], ["Hf", 0.2136, 0.0855, 0.2804], ["Hf", 0.8544, 0.6872, 0.6006], ["Sr", 0.9026, 0.0221, 0.0302], ["O", 0.684, 0.9735, 0.0132], ["O", 0.0442, 0.1191, 0.1971], ["O", 0.8394, 0.6046, 0.4408], ["O", 0.553, 0.5522, 0.451], ["O", 0.1752, 0.306, 0.2514], ["O", 0.9237, 0.9358, 0.2426], ["Hf", 0.1043, 0.243, 0.0927], ["Hf", 0.2823, 0.8613, 0.7708], ["O", 0.6023, 0.1277, 0.4277], ["Hf", 0.1585, 0.3814, 0.8621], ["Sr", 0.722, 0.9533, 0.5113], ["Sr", 0.6456, 0.1937, 0.0392], ["Sr", 0.0402, 0.9181, 0.554], ["O", 0.5795, 0.8407, 0.7933], ["O", 0.8951, 0.0711, 0.8363], ["O", 0.9584, 0.6571, 0.235], ["O", 0.4098, 0.9736, 0.8221]]}, "run_times": ["r²SCAN and HSE06 on the channel's crystal in our DFT code (8 atoms): 85 s on 16 vCPUs (Intel Xeon).", "melt, quench and vibrations of the glass with PET-MAD, 6 runs (100 atoms): 870 to 2,480 s each on 4 vCPUs (AMD EPYC, Intel Xeon).", "r²SCAN relaxation of the glass in our DFT code, 6 runs (100 atoms): 321 to 1,198 s each on 16 vCPUs (AMD EPYC, Intel Xeon).", "levels of the glass in our DFT code, once with HSE06 and twice with dielectric-dependent PBE0, 6 runs (100 atoms): 383 to 1,085 s each on 16 vCPUs (AMD EPYC, Intel Xeon).", "melt and quench of the insulator on the channel with PET-MAD, 10 runs (225 atoms): 670 to 1,785 s each on 16 vCPUs (AMD EPYC, Intel Xeon).", "r²SCAN relaxation of the stack in our DFT code, 10 runs (225 atoms): 335 to 938 s each on 16 vCPUs (AMD EPYC, Intel Xeon)."]}